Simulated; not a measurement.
{"formula": "MnPd3Cu", "space_group": "C2/c", "property": "relaxed structure and formation energy", "method": {"name": "r²SCAN", "program": "dft", "known_error": "On magnetic metals in our tests, it missed measured formation enthalpies by 0.08 eV per atom and volumes by 2% on average. Its competing phases and elements may have used any of our builds. Put on one zero, their energies agreed within 0.13 meV per atom in nine of ten, but about one magnetic run in fifty ended in another state."}, "notes": ["A learned potential took the relaxation's first steps, and DFT finished it. No distortion of lower symmetry was looked for, except any that an order of spins or orbitals brings, so the crystal may be unstable against one.", "The hull is built from a list of measured and predicted phases of these elements, in the same method. Most of those were relaxed by a learned potential and then loosely by DFT, which in a few left the potential's cell as it was.", "In our tests the cohesive energies of 22 transition metals missed by 0.4 eV per atom on average, and a compound carries its elements' errors in proportion.", "The states at the Fermi level are averaged over about 0.1 eV.", "A label such as Pd1 counts that element's sites, in the structure's order.", "The formation energy is relative to antiferromagnetic δ-Mn (lower in r²SCAN than its usual form), fcc Pd (ferromagnetic in r²SCAN, unlike the real metal; the moments lower that metal by about 10 meV per Pd atom) and fcc Cu.", "Our list of phases has no other structure of this formula, so none was compared.", "r²SCAN can give a metal moments that are too large, or that the real one lacks, and can choose the wrong order."], "caution": "Some of these results are doubtful; see the notes after them.", "values": {"formation_energy_eV_per_atom": -0.296, "energy_above_hull_meV_per_atom": 31, "cohesive_energy_eV_per_atom": 4.18, "band_gap_eV": 0.0, "states_at_fermi_level_per_eV_per_atom": 0.35, "unenhanced_sommerfeld_coefficient_mJ_per_K2_per_mol_of_atoms": 0.82, "density_g_per_cm3": 10.19, "volume_Å3_per_atom": 14.26, "magnetic_order": "antiferromagnetic", "kind_of_order_is_decided_in_this_method": true, "net_moment_μB_per_formula_unit": 0.0, "dimensions_of_bonding": 3, "is_polar": false, "nearest_neighbours_Å": {"Pd–Cu": 2.64, "Mn–Pd": 2.65}, "neighbours": {"Mn": "9 Pd at 2.65 to 2.89 Å and 3 Cu (2 at 2.80 and 1 at 2.81 Å) [cuboctahedron]", "Pd1": "3 Cu (2 at 2.66 and 1 at 2.83 Å), 2 Mn at 2.67 Å and 7 Pd at 2.73 to 2.80 Å [cuboctahedron]", "Pd2": "4 Mn (2 at 2.68 and 2 at 2.69 Å), 4 Cu (2 at 2.69 and 2 at 2.71 Å) and 4 Pd (1 at 2.73, 1 at 2.74 and 2 at 2.80 Å) [cuboctahedron]", "Pd3": "2 Cu at 2.64 Å, 3 Mn (2 at 2.65 and 1 at 2.89 Å) and 7 Pd at 2.73 to 2.80 Å [cuboctahedron]", "Cu": "9 Pd at 2.64 to 2.83 Å and 3 Mn (2 at 2.80 and 1 at 2.81 Å) [cuboctahedron]"}, "shortest_distances_of_other_pairs_Å": {"Mn–Mn": 3.95, "Cu–Cu": 3.99}, "lowest_mixture_of_other_formulas": [{"formula": "MnPd6Cu5", "space_group": "P2/m", "share_of_atoms": 0.48, "formation_energy_eV_per_atom": -0.217, "structure_is_from": "OQMD"}, {"formula": "MnPd2", "space_group": "Pnma", "share_of_atoms": 0.36, "formation_energy_eV_per_atom": -0.454, "structure_is_from": "the Materials Project"}, {"formula": "MnPd3", "space_group": "I4/mmm", "share_of_atoms": 0.16, "formation_energy_eV_per_atom": -0.364, "structure_is_from": "the Materials Project"}], "energy_above_that_mixture_meV_per_atom": 31}, "structure": {"cell": {"a": 4.591, "b": 14.01, "c": 4.586, "beta": 104.76}, "sites": [["Mn", "4e", 0, 0.1505, 0.25], ["Pd", "4e", 0, 0.5531, 0.25], ["Pd", "4e", 0, 0.7487, 0.25], ["Pd", "4e", 0, 0.944, 0.25], ["Cu", "4e", 0, 0.3514, 0.25]], "relaxed_in": "r²SCAN", "before_relaxation": {"source": "a calculated one from the Alexandria database", "space_group": "C2/c", "cell": {"a": 4.618, "b": 14.229, "c": 4.607, "beta": 104.27}, "sites": [["Mn", "4e", 0, 0.1508, 0.25], ["Pd", "4e", 0, 0.5535, 0.25], ["Pd", "4e", 0, 0.7489, 0.25], ["Pd", "4e", 0, 0.944, 0.25], ["Cu", "4e", 0, 0.351, 0.25]]}}, "notes_on_the_results": {"notes": ["A non-collinear magnetic order, of which none was calculated, is likely to be lower."]}, "run_times": {"relaxation_and_ground_state": ["The learned potential PET-OMat, first guess at the structure, which DFT may not use (10 atoms): 7 s on 4 vCPUs (AMD EPYC).", "r²SCAN single point (10 atoms, 75 k-points, spin-polarised): 14 s on 4 vCPUs (AMD EPYC).", "r²SCAN single point, 18 runs (spin-polarised): from 13 s (10 atoms, 384 k-points, light settings) to 2.2 min (40 atoms, 192 k-points) on 16 vCPUs (AMD EPYC), summing to 13 min.", "r²SCAN relaxation, 4 runs (spin-polarised): from 27 s (10 atoms, 256 k-points, 5 steps) to 3.0 min (40 atoms, 192 k-points, 4 steps) on 16 vCPUs (AMD EPYC), summing to 5.9 min.", "r²SCAN single point with band energies, 2 runs (20 atoms, 384 k-points, spin-polarised): 2.0 min (bands at 214 k-points) and 2.2 min (bands at 213 k-points) on 16 vCPUs (AMD EPYC).", "Together these used 6.2 vCPU-hours."]}}